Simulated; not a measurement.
{"formula": "Rb3Zn2PdF9", "space_group": "P-3m1", "property": "refractive index and optical absorption", "method": {"name": "r²SCAN by independent particles, moved to HSE06's gap, without excitons, local fields, phonons or spin–orbit coupling", "program": "dft", "known_error": "We have no test on magnets, and in our tests on 54 other crystals with direct gaps over 1.2 eV, it missed the refractive index measured below the gap by 3% on average."}, "notes": ["In a magnet one shift for all transitions is crude, and those within an ion's own shell, which colour many such crystals, are missing.", "The onsets share the error of HSE06's gap. In our one test on a magnet of a 4d or 5d metal HSE06's gap was about 2 eV wider than the measured one, and in 44 magnetic insulators of 3d metals it missed by 0.7 eV on average.", "The remaining notes are on the crystal's structure and ground state.", "r²SCAN can choose the wrong magnetic order, or give one to a crystal that really has none."], "caution": "Some of these results are doubtful; see the notes after them.", "values": {"refractive_index_at_long_wavelengths": 1.58, "electronic_permittivity": 2.49, "refractive_index_at_589_nm": 1.6, "refractive_index_at_589_nm_by_polarisation": {"across c": 1.6, "along c": 1.59}, "birefringence_at_long_wavelengths": 0.012, "birefringence_at_589_nm": 0.018, "abbe_number": 36, "onset_of_direct_absorption_at_1_per_μm_eV": 3.84, "onset_above_band_gap_eV": 0.16, "onset_of_direct_absorption_at_10_per_μm_eV": 4.1, "direct_absorption_at_589_nm_per_μm": 0, "efficiency_of_an_ideal_solar_cell_0.5_μm_thick_by_direct_absorption_percent": 0.2}, "structure": {"cell": {"a": 5.898, "c": 7.242}, "sites": [["Rb", "1a", 0, 0, 0], ["Rb", "2d", "1/3", "2/3", 0.3362], ["Zn", "2d", "1/3", "2/3", 0.8427], ["Pd", "1b", 0, 0, 0.5], ["F", "3e", 0.5, 0, 0], ["F", "6i", 0.1729, 0.8271, 0.6767]], "relaxed_in": "r²SCAN", "starting_structure": "a calculated one from the Alexandria database"}, "ground_state": {"method": "r²SCAN", "program": "dft", "energy_above_hull_meV_per_atom": 9, "magnetic_order": "antiferromagnetic"}, "notes_on_the_results": {"notes": ["Every transition is moved up by 1.75 eV, which makes the least direct gap 3.82 eV, as in HSE06. The band gap in HSE06 is 3.69 eV, and without phonons nothing is absorbed between the two.", "The transition across r²SCAN's least direct gap is weak: its Kane energy 2|p|²/m is 0.04 eV, as a mean over polarisations (0.06 across c and 0.00 along c). No transition at that point up to 3.0 eV higher has a mean Kane energy of 1 eV.", "Some polarisation reaches 1 per μm at 3.82 eV, and at 4.04 eV all of them do, a spread of 0.22 eV. By axis, it is first reached at 3.83 eV across c and 4.04 eV along c.", "Up to 11 eV, the mean ε₂, smoothed by 0.1 eV, has peaks of 0.73 at 4.1 eV, 1.3 at 5.5 eV, 1.0 at 6.4 eV and 1.0 at 9.1 eV.", "The order of its spins splits polarisations that the given structure makes alike, so the spread of the onsets is unsure, and the birefringence may owe something to that order.", "The remaining notes are on the crystal's structure and ground state.", "A non-collinear magnetic order, of which none was calculated, is likely to be lower.", "Without a U, the gap in r²SCAN of a compound with moments on an open d shell can be several times too narrow."]}, "run_times": {"this_property": ["HSE06 single point with band energies (30 atoms, 18 k-points, bands at 9 k-points, spin-polarised): 96 s on 16 vCPUs (Intel Xeon).", "r²SCAN single point with independent-particle optics (30 atoms, 120 k-points, 234 bands, k·p interpolation between the k-points, spin-polarised): 1.9 min on 16 vCPUs (Intel Xeon).", "r²SCAN single point with independent-particle optics (30 atoms, 120 k-points, 1 k-point for the optics, 54 empty bands, spin-polarised): 2.1 min on 16 vCPUs (Intel Xeon).", "Together these used 90 vCPU-minutes."]}}